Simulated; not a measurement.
{"formula": "LaAu2Ge2", "space_group": "P4/nmm", "property": "orbital make-up of the electronic states", "method": {"name": "r²SCAN, with Löwdin's projections of the states", "program": "our DFT code", "known_error": "In our tests on 61 crystals, our DFT code and VASP agreed within 0.05 eV on a centre and 1 point on a share nine times in ten, but another choice of orbitals often changes a share by 10 to 60% of itself, and typically moves a centre by 0.1 eV, or by 0.3 for an early metal's d and 0.7 for a metal's p."}, "notes": ["Our DFT code projects the states on free atoms' orbitals, made orthogonal by Löwdin's method, and our own script averages over energy, so counts and shares are approximate.", "A shell's centre is the mean energy of the middle 80% of its filled states, over all its element's atoms, and its marks are the means around their 10% and 90% points. Its count includes its share of the bonds, so a formally empty shell has one too.", "Energies are from the Fermi level, and states are counted down to −12 eV, or −17 for La 5d, Ge 4s and Ge 4p. A shell may have gaps between its marks, so its centre is a mean and needn't be a level. Weight in a distant band can pull a mark far out, and the centre too.", "Densities of states are of both spins, and are converged to about 5%, except beside narrow peaks and in dips. Those at the Fermi level are averaged over about 0.1 eV, so beside a steep edge they take in its tail.", "The rest of the states lies in shells that aren't named, such as most elements' outer s, or in no orbital, as between the atoms. Most metals' empty p shells aren't projected on, so their neighbours' counts and shares take in part of that weight.", "The d shell of La is wide enough to take in part of the neighbours' states, so its weight in the filled states and at the Fermi level can be too high.", "The f shell of La is empty in the free atom, so its count is mixed in from other states, and its weight in the filled states and at the Fermi level depends much on the projection.", "These states are calculated without spin–orbit coupling, which would split Au 5d."], "structure": {"origin_choice": 2, "cell": {"a": 4.513, "c": 10.352}, "sites": [["La", "2c", 0.25, 0.25, 0.2497], ["Au", "2a", 0.75, 0.25, 0], ["Au", "2c", 0.25, 0.25, 0.6256], ["Ge", "2b", 0.75, 0.25, 0.5], ["Ge", "2c", 0.25, 0.25, 0.8679]], "relaxed_in": "r²SCAN", "starting_structure": "a calculated one from the Open Quantum Materials Database"}, "values": {"filled_shells": {"La 5d": {"electrons_per_atom": 2.1, "centre_eV": -2.73, "lower_mark_eV": -8.2, "upper_mark_eV": -0.4}, "La 4f": {"electrons_per_atom": 0.2, "centre_eV": -1.89, "lower_mark_eV": -5.9, "upper_mark_eV": -0.2}, "Au 5d": {"electrons_per_atom": 9.5, "centre_eV": -5.37, "lower_mark_eV": -6.6, "upper_mark_eV": -3.6}, "Ge 4s": {"electrons_per_atom": 1.5, "centre_eV": -8.74, "lower_mark_eV": -10.9, "upper_mark_eV": -2.5}, "Ge 4p": {"electrons_per_atom": 2.9, "centre_eV": -3.52, "lower_mark_eV": -6.8, "upper_mark_eV": -0.7}}, "states_at_the_fermi_level_per_eV_per_atom": 0.3, "mean_states_per_eV_per_atom_in_ranges_from_the_fermi_level": {"−1.5 to 0 eV": 0.44, "−0.3 to 0 eV": 0.37, "0 to 0.3 eV": 0.31, "0 to 1.5 eV": 0.35}, "shares_at_the_fermi_level_percent": {"Ge 4p": 38, "La 5d": 29, "Au 5d": 13, "La 4f": 6, "Ge 4s": 5, "the rest": 10}, "states_at_the_fermi_level_per_eV_per_atom_of_its_element": {"La 5d": 0.44, "La 4f": 0.092, "Au 5d": 0.096, "Ge 4s": 0.038, "Ge 4p": 0.28}}, "ground_state": {"method": "r²SCAN", "program": "our DFT code", "energy_above_hull_meV_per_atom": 0, "magnetic_order": "none"}, "notes_on_the_results": {"notes": ["Within 1.5 eV of the Fermi level the density of states, per eV and atom and averaged over about 0.1 eV, is highest (0.79) at the upper end of that range. Within 1.5 eV of the Fermi level it is lowest (0.23) at +0.50 eV."]}, "run_times": {"this_property": ["Our DFT code, r²SCAN single point with density of states (10 atoms, 256 k-points, 1,575-point k-mesh for the density of states): 23 s on 16 vCPUs (AMD EPYC)."]}}